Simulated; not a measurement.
{"formula": "Ca3N2", "space_group": "R-3c", "property": "point defect", "of": {"defect": "C on N's site"}, "method": {"name": "r²SCAN supercell at one k-point, searched from several starting structures in PBEsol, relaxed in VASP, given its energies by single points in our DFT code, corrected for its size, and set against HSE06's band edges", "program": "VASP 6.6.1 for the supercells' structures, with our DFT code for their energies, our DFT code for the band edges and the permittivity, and pydefect 0.10.1 for the correction", "known_error": "Twenty-four acceptors' levels were 0.26 eV from measured ones on average, and mostly too deep; formation energies were 0.5 eV off for Schottky and Frenkel pairs, nearly all in halides, and a like calculation of neutral oxygen vacancies was 0.8 eV off. All those tests but the oxygen vacancies' had VASP's energies for the supercells, and not our DFT code's. The cells weren't relaxed again in our DFT code, which would usually change the energies only slightly. A capture's relaxation and emission peak are more sensitive to that."}, "notes": ["Charges from +3 to −1 were calculated, in a supercell of 60 atoms whose images lie 10.9 Å apart. There, at one mean-value k-point, away from Γ, VASP relaxed 20 defect structures with PBEsol, and then, with r²SCAN, the best at each charge that the defect held. A relaxation stops, often at its first step in the second functional, once it is predicted to gain under 4 meV more in the first or 8 meV in the second, and that gain is counted. One that runs out of steps may have up to 50 meV left. The size correction (after Kumagai and Oba) uses a static permittivity of 13 to 20 by axis.", "N₂ is taken as no richer than at 1000 K and 1 bar, and all else is at 0 K.", "The remaining notes are on the crystal's structure and ground state.", "A real form can lie above another if it is made at high pressure or temperature. DFT can also misrank two forms, as r²SCAN puts rutile above anatase, and hcp Co above bcc.", "The gap in r²SCAN is typically 20 to 30% too narrow, by our tests."], "caution": "The crystal's structure or ground state is in some doubt; see the notes after the results.", "structure": {"cell": {"a": 6.162, "c": 16.507}, "sites": [["Ca", "18e", 0.2991, 0, 0.25], ["N", "12c", 0, 0, 0.1461]], "relaxed_in": "r²SCAN", "starting_structure": "a calculated one from the Materials Project"}, "values": {"host_band_gap_eV": 1.72, "stable_charges": null, "transition_levels": [{"charges": "+3/+2", "above_valence_band_eV": null, "below_conduction_band_eV": null}, {"charges": "+2/+1", "above_valence_band_eV": null, "below_conduction_band_eV": null}, {"charges": "+1/0", "above_valence_band_eV": null, "below_conduction_band_eV": null}, {"charges": "0/-1", "above_valence_band_eV": null, "below_conduction_band_eV": null}], "formation_energy_with_fermi_level_at_valence_band_top_eV": {"+3": null, "+2": null, "+1": null, "0": 3.59, "-1": 5.06}, "formation_energy_with_fermi_level_in_mid_gap_eV": null, "growth_for_these_energies": {"favours_the_defect": "most", "chemical_potentials_from_elements_at_0_K_eV": {"C": -1.16, "N": -1.28}, "in_equilibrium_with": ["solid Ca₂N from the Materials Project", "solid Ca₁₁(CN₂)₂N₆ from the Materials Project"]}, "unpaired_electrons": {"+3": null, "+2": null, "+1": null, "0": 1, "-1": 0}, "capture_of_a_carrier": {"charge_before": -1, "captures": "hole", "zero_phonon_line_eV": 1.47, "relaxation_energy_eV": 0.46, "mean_phonon_energy_meV": 36, "huang_rhys_factor": 12.9, "classical_barrier_to_nonradiative_capture_eV": 0.55, "emission_peak_if_radiative_eV": 1.01, "emission_width_at_300_K_eV": 0.39}}, "ground_state": {"method": "r²SCAN", "program": "our DFT code", "energy_above_hull_meV_per_atom": 17, "magnetic_order": "none"}, "notes_on_the_results": {"notes": ["Aligned by the mean electrostatic potential, HSE06's valence-band top lies 0.50 eV below r²SCAN's, and its conduction-band bottom 0.01 eV above r²SCAN's, whose gap is 1.21 eV with the supercell's settings. Unless it is said below, a deep level stays put while those edges move, so its depth changes by that edge's shift.", "The formation energies and levels are from single points in our DFT code with r²SCAN, at the same k-point, on the structures that VASP relaxed: the perfect cell's and the defect's at charges of +3, +2, +1, 0 and −1. The elements' energies are our DFT code's too, as the chemical potentials are. The structures, the spins, the orbitals that decide which states count and the relaxation that follows a capture are VASP's. So are r²SCAN's own gap and band edges above.", "At a charge of −1, it has 6 Ca at 2.45 to 2.59 Å, where N had 6 Ca at 2.40 to 2.52 Å. At a charge of 0, with one unpaired electron and 65% of the atoms' spin on one C, it has 6 Ca at 2.42 to 2.67 Å, where N had 6 Ca at 2.40 to 2.52 Å. At a charge of +1, with two unpaired electrons and 58% of the atoms' spin on one C and one N, it has 1 N at 1.29 Å and 4 Ca at 2.31 to 2.69 Å, where N had 6 Ca at 2.40 to 2.52 Å (of which 2 Ca are now 2.61 to 3.51 Å away), and lies 0.6 Å off the site, and one N atom has moved 3.1 Å towards the defect's site. At a charge of +2, with one unpaired electron and 54% of the atoms' spin on one C and one N, it has 1 N at 1.25 Å and 2 Ca at 2.35 to 2.60 Å, where N had 6 Ca at 2.40 to 2.52 Å (of which 4 Ca are now 2.65 to 3.54 Å away), and lies 0.6 Å off the site, and one N atom has moved 3.1 Å towards the defect's site. At a charge of +3, it has 1 N at 1.22 Å and 1 Ca at 2.41 Å, where N had 6 Ca at 2.40 to 2.52 Å (of which 5 Ca are now 2.66 to 3.57 Å away), and lies 0.6 Å off the site, and one N atom has moved 3.1 Å towards the defect's site.", "At a charge of −1 the defect can capture a hole from the valence-band top, which frees 1.47 eV. The atoms then move, by 1.1 amu^½ Å in mass-weighted distance, and give 0.46 eV to phonons, so the emission peaks at 1.01 eV. Of that relaxation, 0.19 eV is the correction for the cell's size, mostly for the ions' polarisation beyond it. The motion and its forces are only those within the cell. By the forces that set off that motion, the phonons' mean energy is 36 meV, and so the Huang–Rhys factor is 13. That makes the band 0.30 eV wide at half its height in the cold, and 0.39 eV at 300 K. The two states' parabolas cross 0.55 eV up, which is the classical barrier to capture without light. Any error in HSE06's gap passes into these energies. Stiff modes rule the phonons' mean energy, so the Huang–Rhys factor is a lower bound. In our tests in GaN, this method's emission peaks were 0.15 to 0.9 eV too low.", "The charge +1 came out stable by no more than this method's error, so it may not be stable at all. Each charge's spin was chosen at a k-point that splits degenerate levels, and in PBEsol unless another came close there, so a higher one may be the true one. Only the nearest neighbours are listed, so longer bonds may be left out.", "With two or more holes, this defect may have a lower structure than the search found, since the atoms around it can then bond or move in more ways than were tried. So the values that this is likeliest to change aren't given, and the others are for the structures that were found.", "The remaining notes are on the crystal's structure and ground state.", "The crystal lies 17 meV per atom above another structure of this formula, one from the Materials Project in space group Ia-3."]}, "run_times": {"this_property": ["Our DFT code, r²SCAN single point (10 atoms, 4×4×4 k-mesh): 5 s on 4 vCPUs (Intel Xeon 6975P-C).", "Our DFT code, HSE06 single point with band energies (10 atoms, 108 k-points, bands at 1 k-point): 48 s on 16 vCPUs (Intel Xeon).", "Our DFT code, r²SCAN single point with band energies (10 atoms, 100 k-points, bands at 4 k-points): 6 s on 4 vCPUs (Intel Xeon).", "Our DFT code, r²SCAN DFPT Γ-point phonons, permittivity and Born charges with their ground state (10 atoms, 5×5×5 k-mesh, further k-points of its own for the field's response): 27 s on 16 vCPUs (AMD EPYC).", "pydefect, finite-size charge corrections, 22 runs: 1 to 4 s each on 4 vCPUs, summing to 54 s.", "Our DFT code, r²SCAN single point, 6 runs (60 atoms, 1 k-point): from 19 s (charged cell) to 80 s (spin-polarised, charged cell) on 4 vCPUs (Intel Xeon), summing to 4.5 min.", "Its runs, timed or not, include those on the perfect crystal, and any on an element, but not those behind its hull of competing phases."]}}